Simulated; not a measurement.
{"formula": "CaCr2As2", "space_group": "I4/mmm", "property": "altermagnetism and spin splitting", "method": {"name": "r²SCAN", "program": "dft", "known_error": "Its classing of a given order agreed with a second analysis for all 137 antiferromagnets in our tests, so it is as sure as the calculated order and structure."}, "notes": ["In the calculated order, spins are opposed in all of the Cr–Cr pairs at 2.84 Å and in none at 4.02 Å. The real crystal's pattern can be another.", "The remaining notes are on the crystal's structure and ground state.", "r²SCAN puts the magnetic metals Cr, Fe and Co too low in energy beside many of their compounds, so one that has been made can seem unstable, most of all where that element is among its competing phases.", "r²SCAN can give a metal moments that are too large, or that the real one lacks, and can choose the wrong order.", "r²SCAN's large moments on Cr made several metals' volumes over 5% too large in our tests."], "values": {"is_altermagnet": false, "largest_spin_moment_within_a_sphere_μB": 3.08}, "structure": {"cell": {"a": 4.016, "c": 12.034}, "sites": [["Ca", "2a", 0, 0, 0], ["Cr", "4d", 0, 0.5, 0.25], ["As", "4e", 0, 0, 0.3748]], "relaxed_in": "r²SCAN", "starting_structure": "a calculated one from the Open Quantum Materials Database"}, "ground_state": {"method": "r²SCAN", "program": "dft", "energy_above_hull_meV_per_atom": 36, "magnetic_order": "antiferromagnetic"}, "notes_on_the_results": {"notes": ["It isn't an altermagnet, since a translation takes one spin's atoms to the other's, which makes the two spins' bands the same at every k-point. None of the orders that were searched is one."]}}